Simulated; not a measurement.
{"formula": "La3Si", "space_group": "Cmcm", "property": "magnetic ground state among collinear orders", "method": {"name": "r²SCAN", "program": "dft", "known_error": "On metals with no moment on V to Ni or in an f shell in our tests, it told rightly whether a magnet has a net moment or is an antiferromagnet in 4 of 7, gave moments to 7 of 18 that have no magnetic order, and made weak magnets' moments several times too large. Its competing phases and elements may have used any of our builds. Put on one zero, their energies agreed within 0.13 meV per atom in nine of ten, but about one magnetic run in fifty ended in another state."}, "notes": ["The moments are spins alone, and a site's is that within a sphere whose radius is about 0.4 of its atom's shortest bond.", "A label such as La2 counts that element's sites, in the structure's order.", "r²SCAN can give a metal moments that are too large, or that the real one lacks, and can choose the wrong order."], "caution": "Some of these results are doubtful; see the notes after them.", "values": {"magnetic_order": "antiferromagnetic", "kind_of_order_is_decided_in_this_method": true, "net_moment_μB_per_formula_unit": 0.0, "site_moments_μB": {"La2": [0.16, -0.16]}, "list_of_orders": [{"order": "the ground state's order (spins opposed in all of the La2–La2 pairs at 3.56 Å, none at 3.81 Å and all at 3.83 Å)", "energy_meV_per_magnetic_atom": -6.1}, {"order": "parallel spins (0.1 μB on La)", "energy_meV_per_magnetic_atom": 0}, {"order": "spins opposed in all of the La1–La1 pairs at 6.67 Å (0.2 μB on only 1/3 of the La)", "energy_meV_per_magnetic_atom": 1.7}]}, "structure": {"cell": {"a": 4.273, "b": 12.669, "c": 9.7}, "sites": [["La", "4c", 0, 0.0731, 0.25], ["La", "8f", 0, 0.3541, 0.0515], ["Si", "4c", 0, 0.7543, 0.25]], "relaxed_in": "r²SCAN", "starting_structure": "a calculated one from the Alexandria database"}, "ground_state": {"method": "r²SCAN", "program": "dft", "energy_above_hull_meV_per_atom": 0}, "notes_on_the_results": {"notes": ["By their coarse meshes of k-points, the list's energies can be several meV off.", "Spins are opposed in all of the La2–La2 pairs at 3.54 Å and in none at 3.83 Å. The spins form alternating (101) layers, 2.0 Å apart.", "This is the lowest state found from 13 collinear starts. The list's distances and energies, per magnetic atom, are from rougher runs with fewer k-points, on the structure relaxed from parallel spins. With the two compared states relaxed and with the full k-points, this state lies 6.5 meV per magnetic atom below parallel spins. The list leaves out further states, from +7.8 up. The atoms that count as magnetic here are 2/3 of the La."]}}